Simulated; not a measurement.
{"formula": "RuPd3As2", "space_group": "Ibam", "property": "optical response and colour of a metal", "method": {"name": "r²SCAN", "program": "dft", "known_error": "In our tests on 21 metals, its reflectance near 633 nm missed the measured one by 4 percentage points in the median, but by 19 to 28 in copper, TiN and AuAl₂, and in an earlier test by 38 in VN."}, "notes": ["The spectrum is that of independent particles, without local fields or spin–orbit coupling. The free electrons' damping isn't calculated, but taken as 0.1 eV. The transitions between bands are smeared by 0.1 eV, and their lifetimes, which would smooth peaks and dips, are left out.", "A reflectance is a flat surface's at normal incidence, and the colour is that of its mirror reflection in daylight. They and ε are means over polarisations. The film is free-standing and has that mean ε, and the sunlight is AM1.5G. The sphere is far smaller than the wavelength, and a value for a range is a mean over photon energy.", "The lowest plasmon is taken as the first energy at which ε₁ rises through zero with an ε₂ under 2, or under 5 if that zero is sharp. The strongest peak of energy loss can lie far higher. Over 8 eV ε₁ often grazes zero, so the plasmon can be many eV wide, and another zero could have counted. Its energy hasn't been tested against measurement."], "structure": {"cell": {"a": 5.508, "b": 12.372, "c": 5.598}, "sites": [["Ru", "4a", 0, 0, 0.25], ["Pd", "4b", 0.5, 0, 0.25], ["Pd", "8j", 0.2466, 0.1842, 0], ["As", "8j", 0.2243, 0.8778, 0]], "relaxed_in": "r²SCAN", "starting_structure": "a calculated one from the Alexandria database"}, "values": {"unscreened_plasma_energy_of_free_electrons_eV": 2.35, "least_unscreened_plasma_energy_over_polarisations_eV": 2.16, "polarisation_of_plasmon_and_onset": "along c", "lowest_plasmon_eV": 17.08, "interband_onset_eV": null, "reflectance_percent": {"450 nm": 49, "550 nm": 52, "633 nm": 56, "650 nm": 57}, "permittivity_at_633_nm": {"ε1": 1.0, "ε2": 23}, "interband_ε2": {"0.5 eV": 31, "0.75 eV": 25, "1 eV": 27, "1.25 eV": 28, "1.5 eV": 32, "2 eV": 22, "3 eV": 15, "5 eV": 6.9}, "colour_CIELAB": {"L*": 77, "a*": 1, "b*": 3, "C*": 4}, "sunlight_absorbed_by_an_opaque_piece_percent": 46, "daylight_through_a_10_nm_film_percent": 23, "width_of_hyperbolic_range_eV": 0.0, "absorption_of_a_small_sphere_in_water_um2_per_um3": {"400 to 700 nm": 14, "700 to 1350 nm": 3.6}, "mean_interband_ε2_from_800_to_2500_nm": 28}, "ground_state": {"method": "r²SCAN", "program": "dft", "energy_above_hull_meV_per_atom": 0, "magnetic_order": "none"}, "notes_on_the_results": {"notes": ["The free electrons' plasma energy is 2.35 eV (2.2 along a, 2.4 along b and 2.5 along c). The plasmon is given for light polarised along c, where the crystal conducts best. That polarisation's ε₁ first rises through zero at 0.38 eV, but with an ε₂ of 41 that is too damped to count as a plasmon. The lowest zero that is sharp, or has little loss, is the plasmon at 17.08 eV.", "Up to 8 eV, the mean ε₂ of the transitions between bands has a local peak of 33 at 1.6 eV. For light polarised along c, the ε₂ of the transitions between bands is already over 1 at 0.3 eV, the lowest energy that is looked at, so no onset is given. A clear window, in which it stays under 1 just above the plasmon, is looked for only where the plasmon lies under 5 eV.", "At 633 nm, by axis, ε is 5.7 + 23i along a, −5.8 + 23i along b and 3.2 + 22i along c. Depending on the polarisation, it reflects 53% along a, 61% along b and 53% along c, a contrast of 8 points.", "The absorption of a small sphere of it in water has no strong, clear peak between 0.5 and 5 eV, but rises to 64 μm² per μm³ by 5 eV. The sphere's plasmon needs ε₁ near −3.5 and a small ε₂.", "From 1.66 eV to 4.31 eV, ε₁ is negative for one polarisation and positive for another, and that is the widest of several such stretches. But to count as hyperbolic it has to be larger in size than ε₂ in both, and no such range is 0.05 eV wide. Within that stretch it comes nearest at 1.88 eV, where ε is 7.2 + 25i along a, −7.4 + 26i along b and 4.8 + 24i along c."]}, "run_times": {"this_property": ["r²SCAN single point with independent-particle optics (12 atoms, 320 k-points, 160-point k-mesh for the optics, 200 bands, k·p interpolation between the k-points): 2.9 min on 4 vCPUs (AMD EPYC)."]}}